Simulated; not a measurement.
{"formula": "Pr2SbO5F", "space_group": "P2_1/c", "property": "elastic stiffness", "method": {"name": "r²SCAN, from the stresses under strains of about 1% with the atoms relaxed, at 0 K", "program": "our DFT code", "known_error": "In our tests of r²SCAN on semiconductors and insulators without moments, the bulk modulus was typically 6% from the measured one (167 crystals), and the shear modulus 4%, mostly too high (57)."}, "notes": ["The constants are the independent ones, in Voigt's notation, with x along a and y in the plane of a and b.", "The first three moduli are a polycrystal's, as Hill's means of Reuss's and Voigt's bounds, and they give the sound speeds and the Debye temperature. The hydrostatic bulk modulus is a single crystal's, in the limit of zero pressure. The minimum conductivity is Cahill's estimate of what vibrations alone would carry in the same solid fully disordered, at high temperature, and isn't the crystal's.", "An elastically stable crystal can still have unstable vibrations.", "With 4f held in the core, any softening from those electrons' order or their response to a strain is left out. In our tests on 19 such crystals of trivalent lanthanides, eight of them elements, the bulk modulus was typically 4% from the measured one.", "The values leave out spin–orbit coupling.", "The remaining notes are on the crystal's structure and ground state.", "Pr is calculated as trivalent, with its 4f electrons held in the core, so their moment and levels are left out. Its PAW file is pslibrary's, regenerated with an added f projector that was set by agreement with VASP.", "Pr's filled 4f level can really lie above the anions' bands, and narrow the gap greatly.", "The gap in r²SCAN is usually too narrow, unless a real 4f level lies inside it.", "The ground state's values with spin–orbit coupling are our DFT code's without it, plus the changes that VASP finds in r²SCAN, since our DFT code can't add it with our PAW files that hold 4f electrons in the core."], "values": {"bulk_modulus_GPa": 154, "shear_modulus_GPa": 64.9, "young_modulus_GPa": 171, "poisson_ratio": 0.32, "elastically_stable": true, "elastic_constants_GPa": {"C11": 241, "C12": 110, "C13": 89.6, "C22": 225, "C23": 114, "C33": 302, "C44": 66.7, "C55": 48.7, "C66": 72.9, "C15": 14.9, "C25": -14.7, "C35": 10.5, "C46": -1.5}, "density_g_per_cm3": 7.04, "hydrostatic_bulk_modulus_GPa": 153, "bulk_modulus_bounds_GPa": [153, 155], "shear_modulus_bounds_GPa": [61.8, 67.9], "universal_anisotropy_index": 0.51, "bulk_over_shear_modulus": 2.37, "young_moduli_along_x_y_z_GPa": [174, 144, 234], "linear_compressibilities_along_x_y_z_per_TPa": [2.46, 2.35, 1.71], "longitudinal_sound_speed_km_per_s": 5.85, "transverse_sound_speed_km_per_s": 3.04, "mean_sound_speed_km_per_s": 3.4, "debye_temperature_K": 428, "minimum_lattice_thermal_conductivity_W_per_m_K": 1.2}, "structure": {"cell": {"a": 7.041, "b": 6.637, "c": 11.98, "beta": 122.08}, "sites": [["Pr", "4e", 0.0302, 0.2194, 0.4116], ["Pr", "4e", 0.4106, 0.0909, 0.2856], ["Sb", "4e", 0.2891, 0.6465, 0.4278], ["O", "4e", 0.0126, 0.0688, 0.2129], ["O", "4e", 0.2295, 0.5479, 0.5622], ["O", "4e", 0.2719, 0.5809, 0.9793], ["O", "4e", 0.35, 0.7341, 0.292], ["O", "4e", 0.3772, 0.1504, 0.9264], ["F", "4e", 0.2206, 0.1163, 0.6441]], "relaxed_in": "r²SCAN", "starting_structure": "a calculated one from the Materials Project"}, "ground_state": {"method": "r²SCAN", "program": "our DFT code", "energy_above_hull_meV_per_atom": 0, "magnetic_order_without_4f_moments": "none"}, "notes_on_the_results": {"notes": ["The remaining notes are on the crystal's structure and ground state.", "The crystal's relaxation began in space group P2_1 with 36 atoms in the primitive cell, and ended within 0.03 Å of the higher symmetry of space group P2_1/c."]}, "run_times": {"this_property": ["Our DFT code, r²SCAN relaxation in a fixed cell for the elastic constants, 9 runs (36 atoms, 36 k-points): from 22 s (1 step) to 2.4 min (6 steps) on 16 vCPUs, summing to 12 min."]}}